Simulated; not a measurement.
{"formula": "YNb2O5N", "space_group": "P1", "property": "refractive index and optical absorption", "method": {"name": "r²SCAN by independent particles, moved to HSE06's gap, without excitons, local fields, phonons or spin–orbit coupling", "program": "dft", "known_error": "In our tests on 54 crystals with direct gaps over 1.2 eV, it missed the refractive index measured below the gap by 3% on average, while Abbe numbers were about a quarter too high, and absorption near the edge was often only half the measured."}, "notes": ["The onsets share the error of HSE06's gap. In our tests on 25 oxides of early transition metals to which it gave 2 to 4 eV, HSE06 missed the measured gap, mostly an edge of absorption, by 0.4 eV on average, and was usually too wide.", "Coordinates of k are in the reciprocal axes of the conventional cell.", "The remaining notes are on the crystal's structure and ground state.", "In a wide-gap oxide of Ti, V, Nb, Ta, Mo or W, the gap in r²SCAN is typically 0 to 15% below the measured edge of absorption, by our tests."], "caution": "The crystal's structure or ground state is in some doubt; see the notes after the results.", "values": {"refractive_index_at_long_wavelengths": 2.3, "electronic_permittivity": 5.31, "refractive_index_at_589_nm": 2.39, "refractive_index_at_589_nm_by_polarisation": {"at 33° from b": 2.3, "at 29° from a": 2.38, "at 17° from c": 2.47}, "birefringence_at_long_wavelengths": 0.155, "birefringence_at_589_nm": 0.176, "abbe_number": 22, "onset_of_direct_absorption_at_1_per_μm_eV": 3.96, "onset_above_band_gap_eV": 0.03, "onset_of_direct_absorption_at_10_per_μm_eV": 4.17, "direct_absorption_at_589_nm_per_μm": 0, "efficiency_of_an_ideal_solar_cell_0.5_μm_thick_by_direct_absorption_percent": 0.0}, "structure": {"cell": {"a": 5.256, "b": 5.665, "c": 14.885, "alpha": 89.91, "beta": 89.88, "gamma": 89.83}, "sites": [["Y", "1a", 0, 0, 0], ["Y", "1a", -0.001, 0.5073, 0.5017], ["Y", "1a", 0.5047, 0.0423, 0.5002], ["Y", "1a", 0.5088, 0.5326, 0.9981], ["Nb", "1a", 0.0594, 0.4529, 0.1659], ["Nb", "1a", 0.0737, 0.972, 0.3374], ["Nb", "1a", 0.4249, 0.5904, 0.6688], ["Nb", "1a", 0.4547, 0.0856, 0.8395], ["Nb", "1a", 0.5574, 0.5864, 0.3335], ["Nb", "1a", 0.5743, 0.0674, 0.1626], ["Nb", "1a", 0.9408, 0.9574, 0.6675], ["Nb", "1a", 0.9404, 0.4592, 0.8304], ["O", "1a", 0.1063, 0.1428, 0.7552], ["O", "1a", 0.1683, 0.6713, 0.0847], ["O", "1a", 0.2166, 0.8446, 0.5881], ["O", "1a", 0.2253, 0.3347, 0.9041], ["O", "1a", 0.2815, 0.7092, 0.4088], ["O", "1a", 0.2805, 0.2056, 0.0934], ["O", "1a", 0.3311, 0.8549, 0.9157], ["O", "1a", 0.3353, 0.3671, 0.5851], ["O", "1a", 0.3761, 0.4159, 0.2431], ["O", "1a", 0.399, 0.9024, 0.2619], ["O", "1a", 0.6096, 0.9091, 0.7388], ["O", "1a", 0.6137, 0.4108, 0.7555], ["O", "1a", 0.6674, 0.3666, 0.4146], ["O", "1a", 0.7106, 0.7212, 0.5899], ["O", "1a", 0.777, 0.8339, 0.4049], ["O", "1a", 0.7846, 0.3278, 0.0911], ["O", "1a", 0.8345, 0.1864, 0.5855], ["O", "1a", 0.8349, 0.682, 0.9123], ["O", "1a", 0.8752, 0.6218, 0.2563], ["O", "1a", 0.8992, 0.1357, 0.2378], ["N", "1a", 0.1066, 0.643, 0.7361], ["N", "1a", 0.1673, 0.1919, 0.4142], ["N", "1a", 0.6697, 0.8464, 0.0862], ["N", "1a", 0.7238, 0.2044, 0.9054]], "relaxed_in": "r²SCAN", "starting_structure": "a calculated one from the Alexandria database"}, "ground_state": {"method": "r²SCAN", "program": "dft", "energy_above_hull_meV_per_atom": 73, "magnetic_order": "none"}, "notes_on_the_results": {"notes": ["Every transition is moved up by 0.89 eV, which makes the least direct gap 3.93 eV, as in HSE06. That is also its band gap, to within 0.02 eV.", "The transition across r²SCAN's least direct gap, at the zone-boundary point k = (0, 0, 0.5), is weak: its Kane energy 2|p|²/m is 0.02 eV, as a mean over polarisations. The first transition at that point whose mean Kane energy is 1 eV or more lies 1.60 eV higher.", "The polarisations' onsets lie close together: their spread, from where one reaches 1 per μm to where all do, is 0.08 eV.", "Up to 11 eV, the mean ε₂, smoothed by 0.1 eV, has peaks of 7.8 at 6.4 eV and 6.0 at 9.7 eV.", "The remaining notes are on the crystal's structure and ground state.", "Another structure of this formula, one from the Materials Project in space group P1 too but with its atoms arranged differently, lies 15 meV per atom below the crystal."]}, "run_times": {"this_property": ["HSE06 single point with band energies (36 atoms, 12 k-points, bands at 7 k-points): 3.8 min on 16 vCPUs (Intel Xeon).", "r²SCAN single point with independent-particle optics (36 atoms, 36 k-points, 303 bands, k·p interpolation between the k-points): 2.3 min on 16 vCPUs (Intel Xeon).", "r²SCAN single point with independent-particle optics (36 atoms, 36 k-points, 1 k-point for the optics, 114 empty bands): 33 s on 16 vCPUs (AMD EPYC).", "Together these used 1.8 vCPU-hours."]}}